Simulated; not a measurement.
{"formula": "MnGeAsO", "space_group": "P4/nmm", "property": "Bader charges", "method": {"name": "r²SCAN+rVV10, with Bader's analysis of the density", "program": "our DFT code", "known_error": "In our tests on over 100 crystals, our DFT code's and VASP's mean charges of an element differed by 0.01 e in the median, and by about 0.3 e at most, in perchlorates, where our DFT code's match a calculation with all the electrons."}, "notes": ["A Bader charge is not an oxidation state: in a salt it's usually smaller, and in an alloy it also counts how the atoms share the space.", "Our own script averages the atoms' charges, and gives any maximum of the density on a bond between two like atoms of a non-metal or metalloid to those atoms.", "Electrons between the atoms, as in an electride, count as an atom's unless the density has a maximum there.", "The remaining notes are on the crystal's structure and ground state.", "r²SCAN+rVV10 can give a metal moments that are too large, or that the real one lacks, and can choose the wrong order."], "caution": "The crystal's structure or ground state is in some doubt; see the notes after the results.", "structure": {"origin_choice": 2, "cell": {"a": 3.622, "c": 10.066}, "sites": [["Mn", "2a", 0.75, 0.25, 0], ["Ge", "2c", 0.25, 0.25, 0.3981], ["As", "2c", 0.25, 0.25, 0.8354], ["O", "2b", 0.75, 0.25, 0.5]], "relaxed_in": "r²SCAN+rVV10", "starting_structure": "a calculated one from the Open Quantum Materials Database"}, "values": {"mean_charges_e": {"Mn": 0.58, "Ge": 1.36, "As": -0.66, "O": -1.28}, "mean_basin_volumes_Å3": {"Mn": 12.3, "Ge": 16.0, "As": 25.5, "O": 12.2}}, "ground_state": {"method": "r²SCAN+rVV10", "program": "our DFT code", "energy_above_hull_meV_per_atom": 471, "magnetic_order": "antiferromagnetic"}, "notes_on_the_results": {"notes": ["The remaining notes are on the crystal's structure and ground state.", "The crystal's relaxation moved far from the starting structure.", "Another structure of this formula, one from OQMD in space group P4/nmm too but with its atoms arranged differently, lies 130 meV per atom below the crystal."]}, "run_times": {"this_property": ["Our DFT code, r²SCAN+rVV10 single point with Bader charges (8 atoms, 726 k-points, spin-polarised): 35 s on 16 vCPUs (AMD EPYC)."]}}